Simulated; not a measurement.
{"film": "amorphous In–Ga–Zn oxide (In:Ga:Zn = 5:1:6)", "defect": "one added H", "method": "Plane-wave PAW DFT in VASP 6.6.1, with the potentials In_d, Ga_d_GW, Zn, O and H, at 450 eV, in a periodic amorphous cell of about 72 metal atoms, made self-consistent at the one k-point (¼, ¼, ¼). Each run begins with a rough one in PBEsol, which in a charged cell gives a BRMIX warning, as it starts from neutral atoms. Every run is a single point at a structure that r²SCAN relaxed in our DFT code, in a cell that a learned potential had quenched. A defect's structure is a minimum from a search about one site. It needn't be the lowest there, nor its charge the stable one. The cell has one defect for about 100 O, and a uniform background cancels any charge. Its O are matched to the perfect film's by the least movement, which also names any vacant site, and a distance from the defect is from the nearest of that site and its H. r²SCAN and LAK are meta-GGAs, and HSE06 is a screened hybrid. A shift is a core electron's binding energy, as XPS sees it, less its element's mean in the perfect cell. An initial-state shift has no hole, and is that of the depth of r²SCAN's 1s level, for the metals too. A shift with the hole comes from the cost in total energy of taking an electron from one atom's O 1s, In 3d, Ga 2p or Zn 2p shell and out of the cell, while the valence electrons relax, without spin, and the atoms and the other core electrons are held. That cost less the 1s level's depth is set against its mean over eight O, or two atoms of that metal, drawn at random from the perfect cell, and the difference is added to the initial-state shift. A defect's cell is aligned with the perfect one on the levels of the half of the atoms that lie furthest from the defect. The atoms described are any hydroxyl's O, the nearest metal to any H on metal and, where electrons are trapped, the nearby metal or pair of metals whose spheres gain most s electrons in r²SCAN. Beside an H, those must also match the metals that hold the electrons in our DFT code. If that leaves no O or no metal, the most changed one is added, which is that within 4 Å whose 1s level the defect moves most, up or down. In, Ga and Zn count as bonded to O within 2.65, 2.35 and 2.5 Å, and to H within 2.45, 2.2 and 2.25, and H to O within 1.3.", "film's_making": "The film is modelled by 7 cubic, periodic and stoichiometric cells of 162 atoms, with no surface and no hydrogen of their own. A learned potential cooled each from a melt, at 10 K/ps from 1,900 to 700 K, at no pressure. 1 more of this film's cells was dropped for beginning to crystallise. r²SCAN relaxed the cells to zero pressure, though a cube keeps a shear stress of about 1 GPa, and aged them: it put a vacancy (neutral, and +2) or a proton at each O, or a hydride beside each metal atom, relaxed, undid that and relaxed again, and kept any form that was over 0.04 eV lower with no O–O or metal–metal bond. A wider search can still find lower ones. A sputtered or ALD film isn't made so, and its structure may differ.", "known_errors": "An initial-state shift can have the wrong sign beside a defect: in our first 450 or so defects, r²SCAN's hole added 0.4 to 1.0 eV at a hydroxyl, and took 0.3 to 1.0 eV from a metal with trapped electrons, 0.2 ± 0.1 from a hydride's metal and 0.1 ± 0.2 from an O beside a vacancy. Beside a charged defect that was alone, with no free carriers, the shifts would be roughly 0.2 eV higher for each positive charge and lower for each negative one, which can be 100% of them, and that isn't added. The few drawn atoms leave the zero of the shifts with a hole unsure by about 0.04 eV, or 8% of a shift of 0.5 eV. In five defects' cells, a cutoff of 600 eV or four k-points moved r²SCAN's shifts by at most 0.01 eV, or 2% of their mean size. Between gases, such shifts were within about 5% of those of PySCF with all electrons, though each metal had only two or three gases. No larger cell was tried, and no second code has repeated a film.", "lab_check": "Against hydroxyls' measured O 1s shifts in eight crystalline hydroxides and oxyhydroxides, r²SCAN's were 14% (0.16 eV) off on average, mostly too small, which passes our bar of 25%. LAK's and HSE06's were 12% off. In amorphous InGaZnO₄, ZnGa₂O₄ and ZnAl₂O₄, seven separations of O 1s from a metal's line, less the same in that metal's own oxide, were 92% (0.23 eV) off in r²SCAN, which misses that bar, though the sources themselves scatter by 0.1 to 0.3 eV. The shifts of metal–metal bonds in GaSe and InSe had the right sign and were 33% too small, but are too few for a test. No shift at a vacancy or a hydride was checked.", "series": "XPS shifts: added H atoms in amorphous In–Ga–Zn oxide (In:Ga:Zn = 5:1:6)", "cell": {"name": "cell 7, site 101", "atoms_with_no_defect": "In30 Ga6 Zn36 O90", "side_Å": 12.73, "film's_density_g/cm³": 6.14}, "charge": "−1", "hydrogen_is": "H on metal", "atoms_within_4_Å_of_the_defect_or_described_below,_by_their_numbers_in_this_cell,_xyz_in_Å": "H 162: 0.00 0.00 0.00; Zn 49: 0.49 -0.62 1.34; In 19: -1.55 -1.14 -0.63; Zn 40: -0.08 1.95 -1.31; O 153: -1.41 0.67 -1.75; O 101: -2.32 -0.28 1.15; Zn 45: -1.88 1.60 0.87; O 122: 2.38 -0.94 0.76; O 93: 1.89 1.39 -1.48; O 84: 0.13 -2.71 -1.13; O 133: -0.43 3.05 0.37; O 92: 0.62 0.29 3.03; Zn 56: 2.00 -2.51 -0.36; O 154: 0.12 -2.42 2.15; In 6: 3.34 0.92 0.05; O 91: -2.14 -3.02 0.28; O 143: 2.50 -1.89 -2.16; In 2: 2.02 0.10 -3.22; O 149: 0.11 -0.43 -3.84; Ga 31: -1.71 -0.20 -3.47; O 97: -2.52 -1.63 -2.46; O 104: -1.70 2.24 2.77", "about_this_form": ["This form came from a search for H on metal, which usually isn't the lowest at this charge: in r²SCAN a hydroxyl beside a metal–metal bond is often lower.", "The film doesn't go back once this defect is undone, so its changes include a lasting rearrangement."], "atoms": [{"line": "O 1s of atom 153", "is": "the most changed O within 4 Å", "neighbours_(and_how_many_O_each_metal_has)": "Zn at 1.89 Å (4 O), Ga at 1.95 Å (5 O), In at 2.14 Å (5 O)", "from_the_defect_Å": 2.35, "in_the_perfect_film": "Zn at 1.96 Å (4 O), Zn at 1.98 Å (4 O), Zn at 2.03 Å (5 O), In at 2.14 Å (5 O)", "moved_from_there_Å": 1.69, "initial-state_shift_in_r²SCAN_eV": -0.73, "of_which_the_change_from_the_perfect_film_eV": -1.16, "shift_with_the_hole_eV": {"r²SCAN": -0.65, "LAK": -0.68, "HSE06": -0.68}}, {"line": "Zn 2p of atom 49", "is": "the nearest metal to an H on metal", "neighbours": "O at 1.92, 2.00 and 2.01 Å; H at 1.56 Å; nearest metal In at 2.89 Å", "from_the_defect_Å": 1.56, "in_the_perfect_film": "O at 1.98, 1.99, 2.00 and 2.05 Å; nearest metal Zn at 2.98 Å", "moved_from_there_Å": 0.25, "initial-state_shift_in_r²SCAN_eV": 0.7, "of_which_the_change_from_the_perfect_film_eV": 0.47, "shift_with_the_hole_eV": {"r²SCAN": 0.33, "LAK": 0.3, "HSE06": 0.29}}], "other_atoms_within_4_Å": {"columns": "the atom (and its neighbours), its distance from the defect in Å, its initial-state shift in r²SCAN, and the change in that from the perfect film, in eV", "rows": ["In 19 (5 O and 1 H, was 5 O) 2.03 -0.04 -0.21", "Zn 40 (4 O) 2.35 -0.30 -0.24", "O 101 (In2Zn, was In2Zn2) 2.60 -0.25 0.10", "Zn 45 (4 O, was 5 O) 2.62 -0.17 0.21", "O 122 (In2Zn2) 2.67 0.32 -0.10", "O 93 (In3Zn) 2.77 0.17 -0.01", "O 84 (InGaZn2, was GaZn2) 2.94 -0.03 0.61", "O 133 (InZn3) 3.10 -0.06 0.39", "O 92 (In2Zn2) 3.10 0.03 0.07", "Zn 56 (4 O) 3.23 -0.05 0.21", "O 154 (In2Zn2) 3.24 0.27 0.11", "In 6 (5 O) 3.46 0.51 0.08", "O 91 (InGaZn2) 3.72 -0.21 -0.05", "O 143 (In2Zn2) 3.80 -0.05 0.07", "In 2 (5 O) 3.80 -0.07 -0.14", "O 149 (In2Ga) 3.87 -0.25 -0.30", "Ga 31 (5 O, was 4 O) 3.87 -0.13 -0.50", "O 97 (In3Ga) 3.88 -0.04 -0.56", "O 104 (InZn3) 3.94 -0.28 -0.03"]}, "initial-state_shifts_in_r²SCAN_of_the_cell's_90_O": {"mean_change_from_the_perfect_film_of_the_13_within_4_Å_eV": -0.07, "greatest_eV": {"here": 0.72, "at_the_same_sites_in_the_perfect_film": 0.75}, "number_over_+0.8_eV": {"here": 0, "at_the_same_sites_in_the_perfect_film": 0}}, "rough_addition_to_the_shifts_beside_the_defect_if_it_were_alone,_with_no_background_or_free_carriers,_as_a_point_charge_in_the_film's_calculated_static_permittivity_eV": -0.19, "mean_seconds_for_one_hole_on_16_vCPUs,_with_the_last_two_starting_from_r²SCAN's_orbitals": {"the start in PBEsol": 288, "r²SCAN": 447, "LAK": 540, "HSE06": 3068}, "run_times": ["r²SCAN ground state, with core levels and field gradients, in VASP, 2 runs (162 to 163 atoms): 593 to 623 s each on 16 vCPUs (AMD EPYC, Intel Xeon).", "single points with a core hole in r²SCAN, then LAK, then HSE06, in VASP, 2 runs (163 atoms): 3,768 to 4,924 s each on 16 vCPUs (AMD EPYC, Intel Xeon).", "LAK ground state, with core levels and field gradients, in VASP (163 atoms): 815 s on 16 vCPUs (AMD EPYC).", "HSE06 ground state, with core levels and field gradients, in VASP (163 atoms): 2,416 s on 16 vCPUs (AMD EPYC)."]}